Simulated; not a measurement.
{"formula": "Ca2Ni16Zn", "space_group": "R3m", "property": "relaxed structure and formation energy", "method": {"name": "r²SCAN", "program": "dft", "known_error": "On magnetic metals in our tests, it missed measured formation enthalpies by 0.08 eV per atom and volumes by 2% on average. Its competing phases and elements may have used any of our builds. Put on one zero, their energies agreed within 0.13 meV per atom in nine of ten, but about one magnetic run in fifty ended in another state."}, "notes": ["A learned potential took the relaxation's first steps, and DFT finished it. No distortion of lower symmetry was looked for, except any that an order of spins or orbitals brings, so the crystal may be unstable against one.", "The hull is built from a list of measured and predicted phases of these elements, in the same method. Most of those were relaxed by a learned potential and then loosely by DFT, which in a few left the potential's cell as it was.", "In our tests the cohesive energies of 22 transition metals missed by 0.4 eV per atom on average, and a compound carries its elements' errors in proportion.", "The states at the Fermi level are averaged over about 0.1 eV.", "A label such as Ca1 counts that element's sites, in the structure's order.", "The formation energy is relative to fcc Ca, ferromagnetic fcc Ni and hcp Zn.", "Our list of phases has no other structure of this formula, so none was compared.", "r²SCAN can give a metal moments that are too large, or that the real one lacks, and can choose the wrong order."], "values": {"formation_energy_eV_per_atom": -0.066, "energy_above_hull_meV_per_atom": 11, "cohesive_energy_eV_per_atom": 4.28, "band_gap_eV": 0.0, "states_at_fermi_level_per_eV_per_atom": 0.96, "unenhanced_sommerfeld_coefficient_mJ_per_K2_per_mol_of_atoms": 2.26, "density_g_per_cm3": 7.61, "volume_Å3_per_atom": 12.45, "magnetic_order": "ferromagnetic", "kind_of_order_is_decided_in_this_method": true, "net_moment_μB_per_formula_unit": 8.79, "dimensions_of_bonding": 3, "is_polar": true, "nearest_neighbours_Å": {"Ni–Ni": 2.35, "Ni–Zn": 2.36, "Ca–Ni": 2.93}, "neighbours": {"Ca1": "18 Ni at 2.95 to 3.24 Å and 1 Zn at 2.97 Å", "Ca2": "19 Ni at 2.93 to 3.17 Å", "Ni1": "1 Zn at 2.36 Å, 12 Ni (3 at 2.50, 3 at 2.55 and 6 at 2.68 Å) and 1 Ca at 2.93 Å", "Ni2": "9 Ni at 2.35 to 2.50 Å, 1 Zn at 2.54 Å and 2 Ca at 3.17 and 3.24 Å [icosahedron]", "Ni3": "8 Ni at 2.39 to 2.52 Å, 1 Zn at 2.55 Å and 3 Ca (1 at 2.97, 1 at 3.10 and 1 at 3.12 Å) [distorted icosahedron]", "Ni4": "9 Ni at 2.37 to 2.55 Å and 3 Ca (1 at 2.95, 1 at 3.07 and 1 at 3.15 Å) [distorted icosahedron]", "Ni5": "9 Ni at 2.35 to 2.68 Å, 1 Zn at 2.69 Å and 2 Ca at 2.95 Å [distorted icosahedron]", "Zn": "13 Ni at 2.36 to 2.69 Å and 1 Ca at 2.97 Å"}, "shortest_distances_of_other_pairs_Å": {"Ca–Ca": 3.71}, "lowest_mixture_of_other_formulas": [{"formula": "Ni", "share_of_atoms": 0.447}, {"formula": "CaNi4Zn", "space_group": "P-6m2", "share_of_atoms": 0.316, "formation_energy_eV_per_atom": -0.166, "structure_is_by_analogy": true}, {"formula": "Ca2Ni7", "space_group": "R-3m", "share_of_atoms": 0.237, "formation_energy_eV_per_atom": -0.105, "structure_is_from": "the Materials Project"}], "energy_above_that_mixture_meV_per_atom": 11}, "structure": {"cell": {"a": 8.276, "c": 11.969}, "sites": [["Ca", "3a", 0, 0, 0], ["Ca", "3a", 0, 0, 0.31], ["Ni", "3a", 0, 0, 0.5545], ["Ni", "9b", 0.165, 0.835, 0.4859], ["Ni", "9b", 0.165, 0.835, 0.8321], ["Ni", "9b", 0.1685, 0.8315, 0.1407], ["Ni", "18c", -0.0002, 0.2916, 0.6524], ["Zn", "3a", 0, 0, 0.7518]], "relaxed_in": "r²SCAN", "before_relaxation": {"source": "a calculated one from the Alexandria database", "space_group": "R3m", "cell": {"a": 8.356, "c": 12.105}, "sites": [["Ca", "3a", 0, 0, 0], ["Ca", "3a", 0, 0, 0.3105], ["Ni", "3a", 0, 0, 0.5536], ["Ni", "9b", 0.1651, 0.8349, 0.4866], ["Ni", "9b", 0.1653, 0.8347, 0.8328], ["Ni", "9b", 0.1686, 0.8314, 0.1413], ["Ni", "18c", 0.0002, 0.2933, 0.6532], ["Zn", "3a", 0, 0, 0.7513]]}}, "notes_on_the_results": {"notes": ["The relaxed crystal is itself among the listed phases, one from Alexandria."]}, "run_times": {"relaxation_and_ground_state": ["The learned potential PET-OMat, first guess at the structure, which DFT may not use (19 atoms): 10 s on 4 vCPUs (Intel Xeon).", "r²SCAN single point, 3 runs: from 28 s (19 atoms, 50 k-points, spin-polarised) to 4.8 min (38 atoms, 98 k-points, spin-polarised, light settings) on 4 vCPUs, summing to 5.9 min.", "r²SCAN single point, 4 runs (spin-polarised): from 23 s (19 atoms, 175 k-points, light settings) to 66 s (19 atoms, 500 k-points) on 16 vCPUs (AMD EPYC), summing to 2.7 min.", "r²SCAN relaxation (19 atoms, 175 k-points, spin-polarised, 5 steps): 37 s on 16 vCPUs (AMD EPYC).", "r²SCAN relaxation (38 atoms, 108 k-points, spin-polarised, 5 steps): 6 s on one H100 GPU.", "r²SCAN single point, 27 runs (spin-polarised): from 62 s (19 atoms, 175 k-points, light settings) to 15 min (38 atoms, 98 k-points, light settings) on 16 vCPUs, summing to 94 min.", "r²SCAN single point, 2 runs (19 atoms, 175 k-points, spin-polarised, light settings): 3.9 to 5.5 min each on 4 vCPUs (Intel Xeon Platinum 8488C).", "r²SCAN single point with band energies (19 atoms, 500 k-points, bands at 110 k-points, spin-polarised): 10 min on 4 vCPUs (Intel Xeon Platinum 8488C).", "Together these used 28 vCPU-hours and 6 s of an H100."]}}